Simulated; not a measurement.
{"fragment": "Pt(C2H4)F5", "formula": "PtC2H4F5", "face": "Pt(111)", "about": "Part of a network of reactions for the thermal atomic layer deposition of Pt on itself. The slab was cut from the crystal at rev-vdW-DF2's lattice (a = 3.954 Å), and is 6.8 Å thick, with its lowest 50% of atoms held. In rev-vdW-DF2's tests of this slab with Cl, CO and an adatom, a finer k-mesh than the energies' moved an energy of adsorption by up to 0.02 eV (1.5%), a wider cell (where the site was the same) by 0.03 eV (1.7%), and more held layers by 0.04 eV (2.7%), where the percentages are of those energies' mean size.", "method": "Plane-wave PAW DFT. rev-vdW-DF2 made the structures and vibrations, from starts that learned potentials proposed, and r²SCAN+rVV10, optB88-vdW and RPBE are single points on those structures. optB88-vdW is close kin to rev-vdW-DF2, so their agreement shows little, and RPBE has no dispersion, so it binds large fragments too weakly. A star marks what is adsorbed. Each fragment is alone in its cell on a clean face, where a film that grows is crowded and rough. Energies are electronic, with no zero-point energy unless they say so. The slab is Pt76, with its lowest 38 atoms held, in a cell of 1.29 nm² by 25 Å, with a dipole correction. Its k-mesh is 2×2 shifted for structures and 3×3 shifted for energies, which are extrapolated from a Gaussian smearing of 0.2 eV. Each energy had a search for lower electronic states. rev-vdW-DF2's also tested for a magnet, and the other methods have spin only where it found one. Free molecules and solids were relaxed in rev-vdW-DF2 too, in cells and meshes of their own, and each method has one cutoff for them and the slab. Atoms count as bonded within 1.22 times the sum of their covalent radii plus 0.1 Å, and hollows of different stacking aren't told apart. Wavenumbers are with the slab held still, so by the reduced mass the stretch of a bond to one of its atoms is too low, by up to about half where that atom is much the lighter.", "search": "The learned potential PET-MAD relaxed 112 starts, which were made by docking it at random sites. It then tried 96 changes to the lowest. Another learned potential relaxed 144 more starts. DFT relaxed 3 of the proposed structures.", "known_errors": ["Against 9 binding energies of H, O and small molecules on Ru, Rh and Ir, derived from measurements, the mean absolute error was 0.33 eV (29% of the mean size) in rev-vdW-DF2, 0.49 (43%) in r²SCAN+rVV10, 0.33 (29%) in optB88-vdW and 0.29 (25%) in RPBE. In rev-vdW-DF2, all of them were too strong. RPBE's error is mostly that of NH₃ and two alkanes, which it binds too weakly or not at all. In rev-vdW-DF2, 7 differences between them of over 0.2 eV (0.61 on average) were 25% off, and 100% had the right sign. So rev-vdW-DF2 missed our pass mark (0.2 eV and 25%, with differences under 50% off and 85% right in sign). Trends between faces are barely tested. No measured case had a halogen, a precursor or a large ligand, or was on Mo or a compound.", "In all 26 whole reactions that were checked against tabulated enthalpies (of metal halides, carbonyls and RuO₄), all four methods put the way from the gaseous precursor to the film too far uphill, by a mean 1.6 to 1.9 eV a molecule (47% to 57% of the mean size). Their spread doesn't show this error, and how it's shared among the steps is unknown.", "A random 75 early fragments were searched again, about three times as hard and from another seed. In rev-vdW-DF2 that found a state over 0.1 eV lower (3% of a mean formation energy) in 6 of them, by at most 0.8 eV. The larger ones among them had had about 50 to 65 starts on PET-MAD, where later ones have 112."], "first_starts_that_became_something_else_on_PET-MAD": {"Pt(C2H4)F4* + F*": 16, "Pt(C2H4)F2* + 3 F*": 4, "Pt(CH2CH)F5* + H*": 2, "Pt(C2H4)F3* + 2 F*": 1}, "formation_energy_eV": {"reaction": "Pt(solid) + 2 CH4(g) + 5 HF(g) → Pt(C2H4)F5* + 4.5 H2(g)", "rev-vdW-DF2": 5.58, "r²SCAN+rVV10": 5.23, "optB88-vdW": 5.08, "RPBE": 7.03, "range": "1.95 eV, 34% of their mean size (0.50 eV without RPBE)", "signs": "agree"}, "in_rev-vdW-DF2": {"bonded": "F to 1 Pt (×3)", "bonds_to_the_slab_Å": {"F8–Pt(s)": [2.2], "F10–Pt(s)": [2.26], "F11–Pt(s)": [2.26]}, "own_bonds_Å": {"Pt1–C2": 2.17, "Pt1–C5": 2.16, "C2–C5": 1.39, "Pt1–F8": 2.02, "Pt1–F9": 1.93, "Pt1–F10": 2.02, "Pt1–F11": 2.0, "Pt1–F12": 1.94}, "bader_charge_e": -0.73, "bader_charges_e": {"Pt1": 1.67, "C2": -0.02, "C5": -0.01, "F8": -0.56, "F9": -0.54, "F10": -0.57, "F11": -0.58, "F12": -0.52}, "work_function_eV": {"clean": 5.95, "with_it": 5.88}, "d_band_centre_of_the_bonded_atoms_when_clean_eV": -2.18, "largest_move_of_a_slab_atom_Å": 0.05, "wavenumbers_cm-1": "29 30 43 70 80 88 103 162 185 192 216 222 225 269 277 285 386 416 443 447 479 563 585 714 815 970 1035 1038 1190 1261 1421 1508 3042 3060 3135 3160", "poses_and_their_eV_above_it_on_the_structures_mesh": [["F to 1 Pt (×3)", 0.0], ["C to 1 Pt (×2); F to 1 Pt (×2)", 0.76]], "structure_Å": "Pt1 0.00 0.00 3.43; C2 1.52 -1.30 4.28; H3 1.74 -2.04 3.49; H4 2.32 -0.63 4.57; C5 0.36 -1.40 5.04; H6 -0.36 -2.21 4.87; H7 0.23 -0.80 5.94; F8 -0.90 1.35 2.22; F9 0.62 1.43 4.57; F10 1.62 0.29 2.26; F11 -0.63 -1.50 2.26; F12 -1.71 -0.06 4.34; Pt(s) -0.96 1.36 0.02; Pt(s) 1.67 0.23 0.00; Pt(s) -0.63 -1.48 0.00"}, "doubts": ["Some of these results are doubtful; see the notes after them."], "notes_on_the_results": {"doubts": ["In DFT 1 of its 3 starts didn't stay whole, and the lowest of those became Pt(C2H4)F4* + F*, so this minimum may be a high and short-lived one, whose energy is no guide to how strongly the face binds it."]}, "run_times": ["a search for a fragment's poses with the learned potential PET-MAD (88 atoms): 614 s on 16 vCPUs (AMD EPYC).", "relaxations with a learned potential, and not DFT (88 atoms): 21 s on one shared H100.", "rev-vdW-DF2 relaxation of a slab, 4 runs (76 to 88 atoms): 85 to 1,286 s each on 16 vCPUs (Intel Xeon).", "rev-vdW-DF2 single point on a slab, with a search for lower electronic states, 3 runs (76 to 88 atoms): 26 to 832 s each on 16 vCPUs (AMD EPYC).", "r²SCAN+rVV10 single point on a slab, with a search for lower electronic states, 2 runs (76 to 88 atoms): 201 to 387 s each on 16 vCPUs (AMD EPYC).", "optB88-vdW single point on a slab, with a search for lower electronic states, 2 runs (76 to 88 atoms): 106 to 246 s each on 16 vCPUs (AMD EPYC, Intel Xeon).", "RPBE single point on a slab, with a search for lower electronic states, 2 runs (76 to 88 atoms): 88 to 133 s each on 16 vCPUs (Intel Xeon).", "rev-vdW-DF2 force constants of an adsorbate by finite differences in the DFT code, 2 runs (88 atoms): 1,661 to 2,522 s each on 16 vCPUs (Intel Xeon)."]}